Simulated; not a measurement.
{"material": "amorphous SiO₂/largely crystalline HfO₂ with an oxide layer of 50% Tm and 50% Y", "family": "dipole layers between amorphous silica and largely crystalline hafnia", "design": {"dopant": "Y", "codopant": "Tm", "share": 50}, "added_cations_1e14_per_cm2": {"Tm": 3.63, "Y": 3.63}, "method": "Learned potentials made this structure. NEP89 quenched the two films, and PET-MAD relaxed them, and then, with every mass set to 25 u, melted the middle of the stack at 5000 K, held it at 3200 K for 4.5 ps, cooled it to 1400 K in 9 ps and then to 100 K, and relaxed it. r²SCAN in our DFT code at 500 eV (PAW, Γ point, dipole correction) then relaxed it for up to 12 steps, towards 0.12 eV/Å. Atoms tagged 0 stayed where the potentials put them, and those tagged 2 moved as one body. The undoped stacks' and crystalline oxides' values were calculated beforehand in our DFT code, with the same PAW files. A threshold shift is the vacuum step of a blank, which is the same stack with a layer of HfO₂, less this stack's. The learned potential is poor for open 4f shells, so it melted Lu in place of Tm, and only the DFT relaxation tells the two apart. There Tm is trivalent, with its 4f electrons held in the core, so their levels are left out of the gap.", "check_against_measurements": "This method missed its check: for six elements, differences between mean shifts were 0.32 V off, where 0.25 was allowed and predicting no change gives 0.44. That supports a large change's direction, and not its size. The other quantities are unchecked. No measured shift was compared for Tm. Measured with Y alone, in other stacks: −0.14 V for 0.1 nm of its oxide, and −0.22 V for 0.7 nm (Zheng et al., IEEE Transactions on Electron Devices, 2022).", "limits": "There is no silicon channel, gate metal or fixed charge, and the layer was put at the interface by hand. The potentials have no explicit long-range electrostatics. PET-MAD's energies favour large dipoles more than r²SCAN's do, so it probably exaggerates differences between layers. The slab's free faces can set its gap. The melt's height is fixed by an assumed volume for each oxide, which the added thickness mostly repeats.", "note": "This is one small glass. Its step scatters from glass to glass by 0.6 to 1.2 V, depending on the layer, so only the mean of many is a prediction. A state's shares are as our DFT code divides it among the atoms, and another division would give other shares.", "caution": "Some of these results are doubtful; see the notes after them.", "zero_of_the_shifts": "The blank only adds HfO₂ to HfO₂, which should shift nothing, yet its vacuum step lies 0.26 ± 0.05 V from that of the stack with no layer, for an unknown cause. So the zero of these shifts is unsure by about that much, and those from the blank were mostly more negative than the measured ones.", "threshold_shift_of_all_cells_V": {"mean": -0.305, "standard_error": 0.077, "cells": 127, "mean_from_the_stack_with_no_layer": -0.043}, "r2SCAN": {"vacuum_step_hafnia_less_silica_eV": -1.632, "slab_gap_eV": 3.566, "highest_filled_state_shares": {"Si": 0.02, "O": 0.95, "Hf": 0.0, "Y": 0.0, "Tm": 0.02}, "lowest_empty_state_shares": {"Si": 0.0, "O": 0.4, "Hf": 0.59, "Y": 0.01, "Tm": 0.0}, "threshold_shift_V": 0.365, "largest_force_left_eV_per_angstrom": 0.109, "dopants": {"Tm": {"effective_coordination_number": 4.92, "oxygen_bond_angstrom": 2.172, "share_of_its_oxygens_on_Si": 0.44, "share_of_its_oxygens_on_Hf": 0.56}, "Y": {"effective_coordination_number": 5.5, "oxygen_bond_angstrom": 2.282, "share_of_its_oxygens_on_Si": 0.27, "share_of_its_oxygens_on_Hf": 0.77}}, "Si_O_Si_bridges": 42, "oxygens_on_one_Si": 12, "O_O_bonds": 0}, "structure_from_the_learned_potentials": {"cell_angstrom": [10.5, 10.5, 29.0], "elements": "Si O Si O O O O O O Si O O Si O O O Si O O O Si O O O Si O O O O O Si O Si Si Si Si Si Si O O O O O Si Si O O O Si O O Si O Si Si O O Si O Si O O O O Si O O O O O Si O O O O Hf O O O O Hf O O Hf O Hf Hf O O O O O Hf O Hf O Hf O Hf Hf Hf O Hf O Hf O Hf O Hf O O Hf O O Hf O Hf O O O O O O Hf Hf Hf Hf O O O O Hf O O O O O O O O O Hf O O O Y O Y O O Tm O O Y O Tm O O Y Tm O O Tm O", "tags": "11010110011110111000000011111010111100011100100100101001100110111001000112222112122212121111211211121212221122211211221112111221122222221111221211111111111111111111", "positions_angstrom": [[10.19, 1.864, 10.334], [6.434, 2.778, 12.96], [9.562, 9.841, 6.419], [0.16, 8.454, 11.906], [8.583, 8.67, 5.811], [9.946, 2.449, 11.795], [4.516, 9.496, 12.182], [3.155, 3.699, 7.974], [9.185, 4.072, 5.715], [3.465, 5.072, 11.418], [3.157, 0.118, 10.321], [0.229, 0.334, 10.466], [7.871, 8.156, 9.582], [2.905, 9.26, 7.707], [4.204, 8.303, 9.892], [6.303, 2.887, 10.256], [2.946, 9.246, 9.364], [1.441, 1.63, 7.41], [7.373, 2.01, 5.894], [2.531, 6.176, 7.424], [7.741, 3.559, 6.346], [5.068, 5.57, 7.704], [2.299, 7.861, 5.484], [6.284, 1.317, 8.166], [3.475, 0.256, 11.942], [0.912, 2.737, 9.589], [9.299, 8.881, 9.651], [2.394, 4.012, 11.909], [5.971, 0.75, 14.461], [8.574, 0.166, 7.436], [7.167, 7.786, 13.201], [7.752, 3.458, 8.001], [5.305, 8.559, 11.086], [7.267, 2.344, 9.078], [6.357, 3.738, 11.643], [5.212, 1.986, 13.758], [7.122, 0.737, 6.909], [2.515, 6.272, 5.807], [0.587, 4.054, 7.43], [7.54, 9.282, 12.975], [2.216, 0.068, 12.934], [5.012, 4.651, 11.776], [2.121, 0.061, 5.506], [1.067, 1.28, 5.841], [8.667, 5.873, 11.515], [4.037, 5.784, 5.33], [10.129, 0.573, 5.507], [1.501, 8.65, 9.771], [3.575, 5.255, 8.259], [0.416, 9.106, 6.931], [4.674, 5.785, 15.667], [7.108, 8.424, 6.51], [3.011, 6.466, 12.205], [5.492, 5.781, 6.144], [1.964, 9.177, 6.381], [6.674, 8.98, 10.342], [5.804, 7.42, 12.207], [1.657, 3.068, 8.146], [7.347, 8.009, 8.07], [1.17, 0.572, 14.108], [8.077, 6.691, 10.238], [6.373, 9.893, 6.351], [3.449, 5.454, 9.838], [1.163, 2.214, 14.333], [0.146, 9.23, 10.489], [0.985, 2.749, 5.132], [1.237, 5.369, 5.259], [8.689, 1.798, 9.645], [6.233, 7.219, 5.878], [6.572, 4.59, 5.818], [0.334, 4.105, 5.829], [7.747, 4.548, 11.615], [2.311, 7.225, 17.818], [2.338, 8.263, 22.048], [0.576, 3.33, 23.863], [4.087, 7.149, 22.334], [5.833, 5.743, 21.848], [0.649, 7.1, 20.269], [7.307, 6.96, 20.183], [7.592, 0.523, 23.799], [6.456, 6.262, 16.434], [4.083, 3.334, 23.861], [0.582, 0.521, 23.805], [4.081, 1.898, 22.336], [2.062, 7.669, 14.293], [0.587, 7.147, 22.341], [9.375, 3.258, 19.741], [7.579, 3.332, 23.858], [7.899, 1.746, 20.175], [4.163, 8.837, 15.621], [0.213, 5.59, 14.048], [8.019, 9.878, 15.771], [9.33, 4.482, 23.436], [3.993, 2.047, 20.172], [5.967, 5.207, 19.658], [2.326, 0.486, 21.851], [8.974, 8.777, 17.099], [1.505, 0.108, 15.664], [9.05, 10.333, 19.808], [2.329, 4.481, 23.436], [5.842, 8.309, 19.217], [5.831, 3.014, 22.041], [9.885, 5.699, 15.899], [4.08, 5.773, 23.802], [0.577, 1.896, 22.334], [4.094, 8.582, 23.862], [9.318, 6.422, 19.579], [0.526, 4.303, 16.457], [5.832, 4.483, 23.43], [7.587, 8.582, 23.86], [5.838, 8.266, 22.039], [7.528, 2.938, 16.63], [3.442, 4.666, 19.255], [9.33, 5.742, 21.855], [2.422, 6.454, 19.528], [9.647, 0.125, 17.946], [9.34, 9.734, 23.432], [9.341, 8.264, 22.047], [4.891, 9.819, 18.428], [10.369, 7.768, 16.086], [5.954, 4.162, 17.704], [0.592, 8.579, 23.868], [6.363, 1.444, 17.309], [2.342, 2.962, 19.586], [1.04, 6.924, 12.752], [7.583, 1.898, 22.33], [5.84, 9.731, 23.431], [0.506, 2.005, 20.159], [4.189, 7.248, 20.217], [5.835, 0.49, 21.848], [7.578, 5.775, 23.808], [7.587, 7.149, 22.335], [4.084, 0.523, 23.804], [2.328, 3.01, 22.051], [9.336, 0.489, 21.844], [2.324, 5.738, 21.852], [8.837, 6.427, 17.645], [5.534, 6.496, 18.277], [9.063, 2.876, 17.851], [0.246, 4.692, 19.491], [0.581, 5.771, 23.813], [2.339, 9.732, 23.436], [7.856, 4.591, 19.77], [9.33, 3.016, 22.042], [4.24, 1.573, 12.486], [5.82, 1.044, 19.395], [7.877, 4.925, 15.791], [0.31, 2.084, 16.474], [8.76, 2.192, 15.324], [4.546, 2.884, 14.931], [2.08, 8.597, 16.169], [2.344, 2.563, 17.705], [9.351, 8.46, 19.176], [4.236, 7.36, 14.057], [6.559, 7.403, 14.68], [5.851, 10.009, 16.256], [10.256, 5.594, 11.544], [10.22, 0.05, 13.766], [3.92, 3.948, 16.645], [0.618, 3.701, 12.878], [6.898, 8.236, 17.349], [8.331, 6.725, 12.874], [8.238, 0.49, 13.973], [7.18, 9.767, 19.764]]}, "structure_after_r2SCAN": {"cell_angstrom": [10.5, 10.5, 29.0], "elements": "Si O Si O O O O O O Si O O Si O O O Si O O O Si O O O Si O O O O O Si O Si Si Si Si Si Si O O O O O Si Si O O O Si O O Si O Si Si O O Si O Si O O O O Si O O O O O Si O O O O Hf O O O O Hf O O Hf O Hf Hf O O O O O Hf O Hf O Hf O Hf Hf Hf O Hf O Hf O Hf O Hf O O Hf O O Hf O Hf O O O O O O Hf Hf Hf Hf O O O O Hf O O O O O O O O O Hf O O O Y O Y O O Tm O O Y O Tm O O Y Tm O O Tm O", "tags": "11010110011110111000000011111010111100011100100100101001100110111001000112222112122212121111211211121212221122211211221112111221122222221111221211111111111111111111", "positions_angstrom": [[10.165, 1.884, 10.307], [6.562, 2.919, 12.853], [9.562, 9.841, 6.419], [0.087, 8.53, 11.841], [8.583, 8.67, 5.811], [9.873, 2.444, 11.778], [4.617, 9.686, 12.066], [3.155, 3.699, 7.974], [9.185, 4.072, 5.715], [3.553, 5.17, 11.384], [3.213, 0.238, 10.203], [0.281, 0.392, 10.416], [7.926, 8.305, 9.528], [2.905, 9.26, 7.707], [4.283, 8.405, 9.838], [6.305, 2.957, 10.208], [3.0, 9.316, 9.342], [1.441, 1.63, 7.41], [7.373, 2.01, 5.894], [2.531, 6.176, 7.424], [7.741, 3.559, 6.346], [5.068, 5.57, 7.704], [2.299, 7.861, 5.484], [6.284, 1.317, 8.166], [3.562, 0.432, 11.812], [0.888, 2.783, 9.596], [9.386, 8.967, 9.505], [2.48, 4.114, 11.87], [6.017, 0.843, 14.165], [8.574, 0.166, 7.436], [7.29, 7.968, 13.045], [7.752, 3.458, 8.001], [5.405, 8.742, 10.98], [7.259, 2.348, 9.062], [6.439, 3.871, 11.54], [5.29, 2.142, 13.582], [7.122, 0.737, 6.909], [2.515, 6.272, 5.807], [0.587, 4.054, 7.43], [7.758, 9.415, 12.712], [2.313, 0.245, 12.809], [5.112, 4.794, 11.722], [2.121, 0.061, 5.506], [1.067, 1.28, 5.841], [8.73, 5.998, 11.442], [4.037, 5.784, 5.33], [10.129, 0.573, 5.507], [1.59, 8.694, 9.841], [3.575, 5.255, 8.259], [0.416, 9.106, 6.931], [4.823, 5.97, 15.466], [7.108, 8.424, 6.51], [3.126, 6.581, 12.119], [5.492, 5.781, 6.144], [1.964, 9.177, 6.381], [6.746, 9.211, 10.217], [5.916, 7.602, 12.08], [1.657, 3.068, 8.146], [7.347, 8.009, 8.07], [1.242, 0.759, 13.952], [8.098, 6.878, 10.248], [6.373, 9.893, 6.351], [3.471, 5.523, 9.812], [1.216, 2.399, 14.146], [0.179, 9.294, 10.432], [0.985, 2.749, 5.132], [1.237, 5.369, 5.259], [8.667, 1.772, 9.632], [6.233, 7.219, 5.878], [6.572, 4.59, 5.818], [0.334, 4.105, 5.829], [7.836, 4.652, 11.456], [2.312, 7.341, 17.506], [2.341, 8.6, 21.731], [0.578, 3.667, 23.546], [4.09, 7.486, 22.018], [5.836, 6.08, 21.532], [0.652, 7.428, 19.958], [7.344, 7.294, 19.904], [7.594, 0.86, 23.483], [6.59, 6.551, 16.231], [4.086, 3.671, 23.544], [0.584, 0.858, 23.489], [4.084, 2.235, 22.019], [2.134, 7.88, 14.085], [0.59, 7.484, 22.024], [9.4, 3.587, 19.43], [7.582, 3.669, 23.542], [7.907, 2.081, 19.872], [4.21, 9.007, 15.432], [0.345, 5.749, 13.871], [8.084, 10.137, 15.455], [9.332, 4.819, 23.119], [4.001, 2.346, 19.877], [5.999, 5.458, 19.392], [2.328, 0.823, 21.534], [9.022, 9.087, 16.789], [1.57, 0.342, 15.518], [9.057, 10.658, 19.497], [2.332, 4.818, 23.119], [5.86, 8.605, 18.953], [5.834, 3.351, 21.724], [9.902, 5.933, 15.657], [4.082, 6.11, 23.485], [0.58, 2.233, 22.017], [4.096, 8.918, 23.546], [9.32, 6.754, 19.286], [0.474, 4.53, 16.261], [5.835, 4.82, 23.113], [7.59, 8.919, 23.544], [5.84, 8.603, 21.722], [7.56, 3.155, 16.309], [3.47, 4.924, 18.98], [9.333, 6.079, 21.538], [2.411, 6.683, 19.258], [9.693, 0.432, 17.638], [9.343, 10.071, 23.115], [9.343, 8.601, 21.731], [4.908, 10.103, 18.152], [10.413, 7.993, 15.853], [5.997, 4.304, 17.603], [0.595, 8.916, 23.551], [6.42, 1.659, 16.985], [2.338, 3.242, 19.296], [1.148, 7.07, 12.589], [7.585, 2.235, 22.013], [5.843, 10.068, 23.114], [0.503, 2.294, 19.856], [4.166, 7.558, 19.907], [5.837, 0.826, 21.532], [7.581, 6.112, 23.491], [7.59, 7.486, 22.018], [4.086, 0.86, 23.488], [2.331, 3.347, 21.734], [9.338, 0.826, 21.528], [2.326, 6.075, 21.536], [8.774, 6.687, 17.354], [5.602, 6.751, 18.022], [9.048, 3.139, 17.575], [0.338, 4.98, 19.22], [0.584, 6.108, 23.496], [2.341, 10.069, 23.12], [7.919, 4.936, 19.519], [9.332, 3.353, 21.726], [4.306, 1.781, 12.306], [5.828, 1.362, 19.064], [7.898, 5.133, 15.542], [0.339, 2.292, 16.269], [8.821, 2.408, 15.045], [4.695, 3.048, 14.78], [2.127, 8.814, 15.958], [2.376, 2.826, 17.43], [9.348, 8.775, 18.875], [4.325, 7.527, 13.904], [6.652, 7.723, 14.538], [5.916, 10.211, 15.995], [10.31, 5.692, 11.401], [10.315, 0.188, 13.61], [4.02, 4.173, 16.46], [0.607, 3.848, 12.684], [6.958, 8.543, 17.131], [8.377, 6.784, 12.843], [8.341, 0.756, 13.615], [7.188, 10.098, 19.481]]}, "notes_on_the_results": {"known_limit": "Where our DFT code holds a lanthanide's 4f shell in the core, it uses pslibrary's PAW files with an added f projector. That projector was set by agreement with VASP, so a repeat in VASP isn't wholly independent. "}, "run_times": ["melt and quench of 2 cells with the learned potential PET-MAD, 64 runs (164 atoms): 2,358 to 5,002 s each on 4 vCPUs (AMD EPYC, Intel Xeon).", "r²SCAN relaxation in our DFT code, 128 runs (164 atoms): 153 to 1,364 s each on 16 vCPUs (AMD EPYC, Intel Xeon).", "HSE06 single point in our DFT code, 4 runs (164 atoms): 832 to 1,126 s each on 16 vCPUs (AMD EPYC, Intel Xeon)."]}